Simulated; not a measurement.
{"formula": "Rb3DyTa2O8", "space_group": "P-3m1", "property": "effective masses", "method": {"name": "r²SCAN without spin–orbit coupling or phonons, as the bare bands' conductivity masses, averaged over each edge's carriers at 300 K", "program": "Our DFT code and BoltzTraP2 26.3.1"}, "notes": ["A carrier's mass is the harmonic mean over directions.", "The distance to the next band is the least at one k-point, among the states within 0.1 eV of the edge.", "Real 4f levels, which are left out, can lie within the gap, and then take the place of a band edge.", "The remaining notes are on the crystal's structure and ground state.", "Dy is calculated as trivalent, with its 4f electrons held in the core, so their moment and levels are left out. Its PAW file is pslibrary's, regenerated with an added f projector that was set by agreement with VASP.", "The gap in r²SCAN is usually too narrow, but the 4f levels that are left out, above all Pr's and Tb's, can really lie inside a wide gap, and make the real one narrower still.", "The ground state's values with spin–orbit coupling are our DFT code's without it, plus the changes that VASP finds in r²SCAN, since our DFT code can't add it with our PAW files that hold 4f electrons in the core."], "caution": "Some of these results are doubtful; see the notes after them.", "values": {"electron_mass_mₑ": 0.5, "electron_masses_by_direction_mₑ": {"in the ab plane": 0.47, "along c": 0.58}, "electron_density_of_states_mass_mₑ": 0.5, "effective_density_of_conduction_states_at_300_K_per_cm3": 8.8e+18, "conduction_bottom_at": "Γ", "distance_to_the_next_conduction_band_eV": 0.2, "hole_mass_mₑ": 4.6, "hole_masses_by_direction_mₑ": {"in the ab plane": 4.8, "along c": 4.2}, "hole_density_of_states_mass_mₑ": 9.6, "effective_density_of_valence_states_at_300_K_per_cm3": 7.5e+20, "valence_top_at": "M", "distance_to_the_next_valence_band_eV": 0.0}, "structure": {"cell": {"a": 6.191, "c": 7.91}, "sites": [["Rb", "1a", 0, 0, 0], ["Rb", "2d", "1/3", "2/3", 0.3156], ["Dy", "1b", 0, 0, 0.5], ["Ta", "2d", "1/3", "2/3", 0.7543], ["O", "2d", "1/3", "2/3", 0.9817], ["O", "6i", 0.1702, 0.8298, 0.6702]], "relaxed_in": "r²SCAN", "starting_structure": "a calculated one from the Alexandria database"}, "ground_state": {"method": "r²SCAN", "program": "our DFT code", "energy_above_hull_meV_per_atom": 21, "magnetic_order_without_4f_moments": "none"}, "notes_on_the_results": {"on_the_method": {"known_error": "We have no test on bands as narrow as its holes', whose masses depend strongly on the functional, and whose real carriers often hop as small polarons."}}, "run_times": {"this_property": ["Our DFT code, r²SCAN single point with band energies (14 atoms, 36 k-points, bands at 38 k-points): 14 s on 4 vCPUs (Intel Xeon).", "Our DFT code, r²SCAN single point with band energies, 4 runs (14 atoms, 36 k-points): from 6 s (bands at 106 k-points) to 28 s (bands at 320 k-points) on 16 vCPUs (Intel Xeon), summing to 68 s.", "BoltzTraP2, band interpolation and Boltzmann transport (14 atoms, 8 bands, 336 irreducible k-points): 5 s on 4 vCPUs (AMD EPYC).", "Together these used 19 vCPU-minutes."]}}